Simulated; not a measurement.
{"formula": "C6H5O3N", "space_group": "P2_1/m", "property": "spin–orbit splittings at the band edges", "method": {"name": "r²SCAN with spin–orbit coupling", "program": "dft", "known_error": "In our tests on 11 semiconductors with no atom heavier than tellurium, r²SCAN's split-off energies were typically 5% under the measured ones (in Carrier and Wei, arXiv:cond-mat/0403409), while its gaps are usually too narrow, and its spin splittings have had only one test against measurement (Sakano et al., arXiv:1205.3005)."}, "notes": ["The bands, and so the gap, were made self-consistent with spin–orbit coupling, with no atom moved.", "The crystal has an inversion, which with time reversal keeps every level twofold, so no band's spins are split.", "Coordinates of k are in the reciprocal axes of the conventional cell.", "The remaining notes are on the crystal's structure and ground state.", "In a crystal of molecules, the gap in r²SCAN+rVV10 was typically 35 to 45% narrower than by G₀W₀ in our tests."], "caution": "The crystal's structure or ground state is in some doubt; see the notes after the results.", "structure": {"cell": {"a": 6.756, "b": 5.844, "c": 7.761, "beta": 112.5}, "sites": [["C", "2e", 0.0231, 0.25, 0.3868], ["C", "2e", 0.0433, 0.25, 0.0873], ["C", "2e", 0.2445, 0.25, 0.47], ["C", "2e", 0.2636, 0.25, 0.1722], ["C", "2e", 0.355, 0.25, 0.6779], ["C", "2e", 0.9195, 0.25, 0.1945], ["H", "2e", 0.3682, 0.25, 0.0963], ["H", "2e", 0.606, 0.25, 0.6276], ["H", "2e", 0.7465, 0.25, 0.1293], ["H", "2e", 0.9355, 0.25, 0.4776], ["H", "2e", 0.9728, 0.25, 0.9367], ["O", "2e", 0.2519, 0.25, 0.7763], ["O", "2e", 0.5662, 0.25, 0.7449], ["O", "2e", 0.5727, 0.25, 0.433], ["N", "2e", 0.3613, 0.25, 0.3596]], "relaxed_in": "r²SCAN+rVV10", "starting_structure": "a measured one from the Crystallography Open Database"}, "values": {"r²SCAN_gap_without_the_coupling_eV": 2.84, "r²SCAN_gap_with_the_coupling_eV": 2.84, "valence_top_at": "zone-boundary point k = (0.5, 0, 0)", "conduction_bottom_at": "Γ", "valence_spin_splitting_meV": 0, "valence_spin_splitting_coefficient_α_eV_Å": 0, "conduction_spin_splitting_meV": 0, "conduction_spin_splitting_coefficient_α_eV_Å": 0}, "ground_state": {"method": "r²SCAN+rVV10", "program": "dft", "energy_above_hull_meV_per_atom": 335, "magnetic_order": "none"}, "notes_on_the_results": {"notes": ["Without the coupling, neither edge is a threefold level that lies clear of the other bands, so no split-off energy is given.", "The remaining notes are on the crystal's structure and ground state.", "Another structure of this formula, in space group P-1, made of separate C₆H₅O₃N molecules whose atoms are bonded differently, lies 160 meV per atom below the crystal."]}, "run_times": {"this_property": ["r²SCAN single point (30 atoms, 36 k-points): 10 s on 4 vCPUs (Intel Xeon).", "r²SCAN single point (30 atoms, 144 k-points): 17 s on 16 vCPUs (Intel Xeon).", "r²SCAN single point with band energies, 2 runs (30 atoms, 36 k-points): 3 s (bands at 37 k-points) and 6 s (bands at 93 k-points) on 16 vCPUs (AMD EPYC).", "r²SCAN single point with band energies (30 atoms, 36 k-points, bands at 10 k-points): 11 s on 4 vCPUs (Intel Xeon).", "r²SCAN+SOC single point with band energies (30 atoms, 36 k-points, with a search for the band edges over many further k-points): 15 s on 16 vCPUs (Intel Xeon).", "Together these used 12 vCPU-minutes."]}}